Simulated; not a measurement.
{"material": "amorphous SiO₂/largely crystalline HfO₂ with an oxide layer of 75% Ce and 25% Tc", "family": "dipole layers between amorphous silica and largely crystalline hafnia", "design": {"dopant": "Ce", "codopant": "Tc", "share": 25}, "added_cations_1e14_per_cm2": {"Ce": 5.44, "Tc": 1.81}, "method": "Learned potentials made this structure. NEP89 quenched the two films, and PET-MAD relaxed them, and then, with every mass set to 25 u, melted the middle of the stack at 5000 K, held it at 3200 K for 4.5 ps, cooled it to 1400 K in 9 ps and then to 100 K, and relaxed it. r²SCAN at 500 eV (PAW, Γ point, dipole correction) then relaxed it for up to 12 steps, towards 0.12 eV/Å. Atoms tagged 0 stayed where the potentials put them, and those tagged 2 moved as one body. The undoped stacks' and crystalline oxides' values were calculated beforehand in the DFT code, with the same PAW files. A threshold shift is the vacuum step of a blank, which is the same stack with a layer of HfO₂, less this stack's. In trials with Tc alone, no chain of bonds joined the silica to the hafnia in 8 of 11 cells. The shift of such a cell is that of two separate faces with the oxide between them, and not of a bonded gate stack.", "check_against_measurements": "This method missed its check: for six elements, differences between mean shifts were 0.32 V off, where 0.25 was allowed and predicting no change gives 0.44. That supports a large change's direction, and not its size. The other quantities are unchecked. No measured shift was compared for Ce. No measured shift was compared for Tc.", "limits": "There is no silicon channel, gate metal or fixed charge, and the layer was put at the interface by hand. The potentials have no explicit long-range electrostatics. PET-MAD's energies favour large dipoles more than r²SCAN's do, so it probably exaggerates differences between layers. The slab's free faces can set its gap. The melt's height is fixed by an assumed volume for each oxide, which the added thickness mostly repeats.", "note": "This is one small glass. Its step scatters from glass to glass by 0.6 to 1.2 V, depending on the layer, so only the mean of many is a prediction. A state's shares are as the DFT code divides it among the atoms, and another division would give other shares.", "zero_of_the_shifts": "The blank only adds HfO₂ to HfO₂, which should shift nothing, yet its vacuum step lies 0.26 ± 0.05 V from that of the stack with no layer, for an unknown cause. So the zero of these shifts is unsure by about that much, and those from the blank were mostly more negative than the measured ones.", "threshold_shift_of_all_cells_V": {"mean": -0.52, "standard_error": 0.061, "cells": 114, "mean_from_the_stack_with_no_layer": -0.253}, "left_out_of_the_mean_because": "the gap was under 0.2 eV", "r2SCAN": {"vacuum_step_hafnia_less_silica_eV": 0.103, "slab_gap_eV": 0.039, "highest_filled_state_shares": {"O": 0.95, "Si": 0.0, "Hf": 0.05, "Tc": 0.0, "Ce": 0.0}, "lowest_empty_state_shares": {"O": 0.49, "Si": 0.01, "Hf": 0.0, "Tc": 0.49, "Ce": 0.01}, "threshold_shift_V": -1.398, "largest_force_left_eV_per_angstrom": 0.334, "dopants": {"Ce": {"effective_coordination_number": 4.86, "oxygen_bond_angstrom": 2.212, "share_of_its_oxygens_on_Si": 0.5, "share_of_its_oxygens_on_Hf": 0.36}, "Tc": {"effective_coordination_number": 3.91, "oxygen_bond_angstrom": 1.718, "share_of_its_oxygens_on_Si": 0.25, "share_of_its_oxygens_on_Hf": 0.12}}, "Si_O_Si_bridges": 43, "oxygens_on_one_Si": 11, "O_O_bonds": 0}, "structure_from_the_learned_potentials": {"cell_angstrom": [10.5, 10.5, 30.0], "elements": "O O Si O O O O Si O O O Si O O O Si O Si Si O O O O O O O Si O Si Si O O O Si O O Si O Si O Si O O O O Si O O Si O Si O O O O Si O O Si O O Si Si O O Si Si O Si Si O O O O Hf O O O O O O O O O Hf Hf O Hf Hf O O Hf O Hf O O O Hf O Hf Hf O O O O O O Hf Hf O O O Hf Hf O O Hf O Hf O O Hf O O O Hf O O O O Hf Hf O Hf O O O Hf O O O O Hf Hf Tc O O O O O Ce O O Ce O O Ce Ce O Tc O O O O O Ce O O O Ce O", "tags": "100010011000011001001011001001101010111110011001111100111000010011110011221211122212221211122112112121212221221112121211222212211112221121112121111111111111111111111111111", "positions_angstrom": [[6.349, 9.015, 9.906], [10.329, 9.98, 5.417], [3.38, 1.358, 6.12], [6.757, 5.049, 8.314], [0.687, 9.274, 9.918], [6.169, 8.656, 5.616], [4.841, 9.188, 7.799], [3.469, 9.359, 11.775], [7.162, 3.688, 13.297], [3.032, 5.545, 5.191], [8.821, 7.913, 5.492], [7.364, 7.682, 6.16], [7.902, 3.769, 6.345], [8.075, 7.297, 10.224], [3.573, 0.334, 12.476], [0.332, 0.782, 6.235], [10.494, 8.426, 7.525], [4.267, 2.067, 9.065], [10.331, 9.633, 8.614], [9.469, 2.91, 8.341], [9.376, 5.039, 10.245], [4.723, 3.605, 8.941], [3.828, 9.921, 15.7], [5.4, 0.89, 9.293], [10.488, 4.592, 6.636], [1.016, 7.548, 5.226], [10.101, 3.712, 9.645], [3.54, 8.05, 5.854], [9.413, 3.357, 6.78], [8.919, 8.618, 14.123], [7.962, 1.632, 11.841], [0.295, 0.471, 7.838], [1.1, 3.246, 15.048], [10.304, 8.426, 5.895], [1.928, 8.95, 12.109], [1.853, 0.997, 5.799], [0.315, 9.041, 11.58], [8.266, 6.044, 12.383], [3.807, 1.818, 11.913], [2.698, 2.692, 12.736], [9.585, 1.544, 11.886], [9.912, 2.078, 5.913], [6.963, 6.157, 5.856], [3.325, 1.959, 10.383], [0.976, 4.419, 9.099], [3.625, 4.202, 5.958], [1.872, 6.428, 7.357], [4.469, 8.46, 12.656], [7.716, 8.481, 9.186], [3.814, 9.43, 10.203], [5.926, 4.531, 9.618], [10.063, 0.046, 11.608], [3.558, 1.579, 7.727], [3.666, 2.724, 5.268], [5.439, 5.742, 10.564], [5.075, 9.798, 9.261], [5.318, 2.243, 12.168], [4.324, 0.111, 5.653], [2.386, 6.914, 5.873], [5.187, 4.408, 6.325], [7.48, 7.823, 7.759], [9.163, 6.397, 11.088], [4.714, 9.126, 6.197], [2.556, 3.998, 7.181], [10.24, 2.599, 10.807], [0.085, 1.851, 14.888], [6.851, 2.814, 11.993], [10.095, 2.056, 13.35], [6.7, 4.818, 6.702], [1.29, 4.928, 7.593], [3.887, 6.993, 18.115], [8.75, 9.697, 9.043], [6.379, 5.681, 24.744], [1.129, 8.435, 22.984], [4.556, 0.579, 17.287], [1.12, 5.707, 22.792], [4.075, 7.316, 15.407], [9.418, 1.886, 15.962], [8.424, 2.017, 18.812], [4.632, 8.436, 22.972], [4.631, 0.461, 22.787], [6.379, 0.43, 24.74], [9.97, 7.027, 20.883], [2.876, 5.682, 24.738], [9.881, 9.554, 23.281], [8.127, 1.718, 24.377], [0.91, 1.984, 18.961], [8.127, 6.966, 24.374], [1.173, 0.658, 20.642], [8.191, 4.519, 19.157], [5.426, 5.209, 16.543], [4.629, 1.719, 24.371], [4.627, 3.185, 22.982], [2.692, 3.07, 19.214], [6.415, 4.814, 21.081], [9.878, 8.119, 24.809], [1.092, 9.73, 19.132], [8.163, 0.693, 20.692], [6.376, 8.122, 24.796], [4.514, 5.634, 20.69], [4.628, 6.971, 24.365], [1.393, 7.739, 15.718], [6.376, 2.872, 24.805], [6.743, 2.105, 20.843], [1.124, 3.182, 22.981], [9.876, 5.677, 24.744], [8.134, 8.431, 22.984], [9.869, 8.494, 19.46], [9.874, 4.301, 23.274], [9.875, 2.87, 24.802], [5.352, 7.317, 20.12], [9.891, 4.538, 21.125], [8.23, 5.853, 20.691], [2.875, 4.303, 23.274], [9.832, 9.79, 21.113], [2.882, 8.121, 24.795], [2.76, 8.58, 19.528], [9.882, 0.429, 24.753], [9.922, 3.198, 19.517], [2.768, 4.485, 21.078], [2.876, 2.871, 24.801], [2.882, 9.554, 23.27], [8.134, 0.456, 22.796], [4.63, 5.706, 22.788], [1.098, 7.223, 18.953], [1.127, 1.718, 24.373], [2.883, 0.43, 24.738], [8.419, 9.672, 15.282], [4.641, 4.118, 19.239], [6.638, 9.772, 21.031], [6.551, 3.215, 19.33], [6.378, 4.303, 23.275], [8.125, 3.178, 22.981], [1.125, 6.968, 24.373], [3.354, 2.031, 17.627], [9.897, 1.847, 21.002], [8.126, 5.706, 22.792], [1.158, 5.866, 20.61], [8.267, 9.963, 18.967], [2.626, 9.646, 21.155], [1.124, 0.46, 22.792], [0.857, 4.947, 12.763], [6.385, 9.554, 23.27], [6.355, 8.786, 19.331], [3.984, 6.119, 16.636], [9.24, 4.873, 16.098], [1.099, 0.619, 15.026], [6.226, 6.618, 14.078], [6.356, 9.099, 17.192], [6.097, 0.62, 15.644], [7.978, 0.62, 17.014], [6.854, 3.56, 10.541], [9.058, 7.153, 14.848], [2.048, 9.272, 14.647], [3.239, 5.0, 14.133], [2.546, 5.181, 16.639], [6.262, 7.167, 12.046], [7.857, 5.262, 14.616], [6.095, 1.665, 18.02], [1.956, 4.046, 13.664], [2.869, 6.969, 20.765], [9.523, 7.954, 17.509], [10.348, 7.437, 11.362], [10.343, 8.928, 13.377], [7.58, 8.704, 13.143], [5.985, 9.097, 15.09], [4.326, 9.7, 18.766], [7.904, 7.468, 19.57], [1.038, 4.52, 19.044], [0.055, 6.44, 16.818], [2.804, 1.802, 20.636]]}, "structure_after_r2SCAN": {"cell_angstrom": [10.5, 10.5, 30.0], "elements": "O O Si O O O O Si O O O Si O O O Si O Si Si O O O O O O O Si O Si Si O O O Si O O Si O Si O Si O O O O Si O O Si O Si O O O O Si O O Si O O Si Si O O Si Si O Si Si O O O O Hf O O O O O O O O O Hf Hf O Hf Hf O O Hf O Hf O O O Hf O Hf Hf O O O O O O Hf Hf O O O Hf Hf O O Hf O Hf O O Hf O O O Hf O O O O Hf Hf O Hf O O O Hf O O O O Hf Hf Tc O O O O O Ce O O Ce O O Ce Ce O Tc O O O O O Ce O O O Ce O", "tags": "100010011000011001001011001001101010111110011001111100111000010011110011221211122212221211122112112121212221221112121211222212211112221121112121111111111111111111111111111", "positions_angstrom": [[6.329, 9.035, 9.889], [10.329, 9.98, 5.417], [3.38, 1.358, 6.12], [6.757, 5.049, 8.314], [0.669, 9.223, 9.912], [6.169, 8.656, 5.616], [4.841, 9.188, 7.799], [3.388, 9.463, 11.774], [6.988, 3.718, 13.326], [3.032, 5.545, 5.191], [8.821, 7.913, 5.492], [7.364, 7.682, 6.16], [7.902, 3.769, 6.345], [8.063, 7.322, 10.186], [3.314, 0.457, 12.44], [0.332, 0.782, 6.235], [10.494, 8.426, 7.525], [4.25, 2.081, 9.064], [10.331, 9.633, 8.614], [9.469, 2.91, 8.341], [9.332, 5.041, 10.184], [4.723, 3.605, 8.941], [3.678, 9.858, 15.562], [5.384, 0.911, 9.301], [10.488, 4.592, 6.636], [1.016, 7.548, 5.226], [10.088, 3.716, 9.629], [3.54, 8.05, 5.854], [9.413, 3.357, 6.78], [8.818, 8.604, 14.024], [7.948, 1.691, 11.91], [0.295, 0.471, 7.838], [0.941, 3.209, 15.014], [10.304, 8.426, 5.895], [1.885, 8.92, 12.094], [1.853, 0.997, 5.799], [0.263, 9.012, 11.568], [8.117, 6.006, 12.286], [3.705, 1.91, 11.885], [2.7, 2.956, 12.678], [9.559, 1.514, 11.828], [9.912, 2.078, 5.913], [6.963, 6.157, 5.856], [3.256, 2.016, 10.344], [0.971, 4.42, 9.099], [3.625, 4.202, 5.958], [1.872, 6.428, 7.357], [4.484, 8.665, 12.634], [7.703, 8.512, 9.169], [3.775, 9.498, 10.203], [5.907, 4.543, 9.609], [9.959, 0.003, 11.516], [3.558, 1.579, 7.727], [3.666, 2.724, 5.268], [5.38, 5.785, 10.485], [5.048, 9.822, 9.259], [5.26, 2.178, 12.122], [4.324, 0.111, 5.653], [2.386, 6.914, 5.873], [5.187, 4.408, 6.325], [7.48, 7.823, 7.759], [9.097, 6.376, 11.062], [4.714, 9.126, 6.197], [2.556, 3.998, 7.181], [10.215, 2.578, 10.767], [-0.023, 1.747, 14.863], [6.778, 2.83, 12.022], [10.274, 1.953, 13.244], [6.7, 4.818, 6.702], [1.29, 4.928, 7.593], [3.539, 7.259, 17.706], [8.742, 9.721, 9.016], [6.143, 5.651, 24.568], [0.893, 8.405, 22.807], [4.368, 0.557, 17.128], [0.885, 5.677, 22.616], [3.836, 7.216, 15.014], [9.177, 1.892, 15.738], [8.195, 1.999, 18.631], [4.397, 8.407, 22.795], [4.395, 0.432, 22.61], [6.143, 0.401, 24.563], [9.742, 6.994, 20.687], [2.64, 5.652, 24.561], [9.646, 9.525, 23.104], [7.891, 1.688, 24.2], [0.678, 1.983, 18.778], [7.892, 6.937, 24.197], [0.95, 0.633, 20.462], [7.972, 4.508, 18.97], [5.471, 5.55, 16.473], [4.393, 1.69, 24.194], [4.392, 3.156, 22.805], [2.466, 3.047, 19.018], [6.173, 4.82, 20.872], [9.643, 8.09, 24.632], [0.874, 9.695, 18.952], [7.932, 0.663, 20.534], [6.141, 8.092, 24.619], [4.265, 5.617, 20.519], [4.393, 6.942, 24.189], [1.239, 7.658, 15.771], [6.141, 2.842, 24.628], [6.503, 2.087, 20.634], [0.889, 3.153, 22.804], [9.64, 5.648, 24.568], [7.899, 8.402, 22.807], [9.652, 8.464, 19.299], [9.638, 4.272, 23.097], [9.639, 2.84, 24.625], [4.926, 7.326, 19.754], [9.681, 4.507, 20.944], [8.007, 5.821, 20.53], [2.639, 4.273, 23.097], [9.595, 9.756, 20.938], [2.646, 8.092, 24.618], [2.589, 8.558, 19.402], [9.646, 0.4, 24.576], [9.684, 3.17, 19.35], [2.528, 4.448, 20.858], [2.64, 2.841, 24.624], [2.646, 9.524, 23.093], [7.898, 0.426, 22.619], [4.394, 5.677, 22.612], [0.93, 7.209, 18.826], [0.891, 1.688, 24.196], [2.647, 0.4, 24.561], [8.266, 9.607, 15.19], [4.402, 4.135, 19.029], [6.389, 9.753, 20.844], [6.313, 3.232, 19.153], [6.143, 4.273, 23.099], [7.889, 3.149, 22.804], [0.89, 6.939, 24.196], [3.137, 1.982, 17.451], [9.663, 1.818, 20.818], [7.89, 5.676, 22.615], [0.932, 5.837, 20.46], [8.081, 9.93, 18.78], [2.398, 9.637, 20.99], [0.888, 0.43, 22.615], [0.166, 4.588, 12.628], [6.149, 9.525, 23.094], [6.1, 8.783, 19.159], [3.877, 6.209, 16.406], [9.137, 4.79, 15.976], [0.959, 0.539, 15.169], [6.144, 6.786, 13.992], [6.124, 9.262, 17.059], [5.929, 0.64, 15.366], [7.754, 0.644, 16.882], [6.804, 3.587, 10.574], [8.972, 7.121, 14.67], [1.87, 9.146, 14.664], [2.342, 5.358, 13.865], [2.646, 5.012, 16.446], [6.217, 7.221, 11.934], [7.703, 5.342, 14.63], [5.889, 1.733, 17.762], [1.468, 3.989, 13.495], [2.628, 6.938, 20.648], [9.25, 7.599, 17.472], [10.299, 7.392, 11.38], [10.272, 8.958, 13.331], [7.567, 8.741, 12.946], [5.837, 9.164, 14.859], [4.105, 9.771, 18.641], [7.589, 7.462, 19.518], [0.756, 4.556, 18.784], [0.02, 6.212, 16.908], [2.59, 1.767, 20.414]]}, "run_times": ["melt and quench of 2 cells with the learned potential PET-MAD, 64 runs (171 atoms): 2,659 to 7,281 s each on 4 vCPUs (AMD EPYC, Intel Xeon).", "r²SCAN relaxation, 127 runs (171 atoms): 703 to 15,956 s each on 16 vCPUs (AMD EPYC, Intel Xeon).", "HSE06 single point, 4 runs (171 atoms): 905 to 3,491 s each on 16 vCPUs (AMD EPYC, Intel Xeon).", "r²SCAN relaxation, with no result as it passed its time limit: 21,604 s on 16 vCPUs (AMD EPYC)."]}